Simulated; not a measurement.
{"material": "amorphous SiO₂/largely crystalline HfO₂ with an oxide layer of 50% Ca and 50% Ce, at 10.9×10¹⁴ cations/cm²", "family": "thinner and thicker dipole layers between amorphous silica and largely crystalline hafnia", "design": {"dopant": "Ca", "codopant": "Ce", "share": 50, "cations": 12}, "added_cations_1e14_per_cm2": {"Ca": 5.44, "Ce": 5.44}, "method": "Learned potentials made this structure. NEP89 quenched the two films, and PET-MAD relaxed them, and then, with every mass set to 25 u, melted the middle of the stack at 5000 K, held it at 3200 K for 4.5 ps, cooled it to 1400 K in 9 ps and then to 100 K, and relaxed it. r²SCAN at 500 eV (PAW, Γ point, dipole correction) then relaxed it for up to 12 steps, towards 0.12 eV/Å. Atoms tagged 0 stayed where the potentials put them, and those tagged 2 moved as one body. The undoped stacks' and crystalline oxides' values were calculated beforehand in the DFT code, with the same PAW files. A threshold shift is the vacuum step of a blank, which is the same stack with a layer of HfO₂, less this stack's. The blank's layer has as many cations as this one. What HSE06 adds to the blank is taken from a blank with eight. No cell was tested for whether bonds still join the silica to the hafnia.", "check_against_measurements": "At this dose the method failed its check. With La, Al and Y, mean shifts from the blank were 0.37 V off, where predicting no shift gives 0.29, though the three came out in the measured order. From the stack with no layer, which wasn't the check's zero, they were 0.20 V off. The measured values were interpolated or scaled from other doses, and the other elements and quantities are unchecked at this one. No measured shift was compared for Ca. No measured shift was compared for Ce.", "limits": "There is no silicon channel, gate metal or fixed charge, and the layer was put at the interface by hand. The potentials have no explicit long-range electrostatics. PET-MAD's energies favour large dipoles more than r²SCAN's do, so it probably exaggerates differences between layers. The slab's free faces can set its gap. The melt's height is fixed by an assumed volume for each oxide, which the added thickness mostly repeats.", "note": "This is one small glass. Its step scatters from glass to glass by 0.6 to 1.2 V, depending on the layer, so only the mean of many is a prediction. A state's shares are as the DFT code divides it among the atoms, and another division would give other shares.", "zero_of_the_shifts": "The blank only adds HfO₂ to HfO₂, which should shift nothing, yet its vacuum step lies 0.41 ± 0.05 V from that of the stack with no layer, for an unknown cause. So the zero of these shifts is unsure by about that much, and those from the blank were mostly more negative than the measured ones.", "threshold_shift_of_all_cells_V": {"mean": -0.842, "standard_error": 0.06, "cells": 122, "mean_from_the_stack_with_no_layer": -0.416}, "r2SCAN": {"vacuum_step_hafnia_less_silica_eV": 0.04, "slab_gap_eV": 1.144, "highest_filled_state_shares": {"Si": 0.0, "O": 0.94, "Hf": 0.06, "Ca": 0.0, "Ce": 0.0}, "lowest_empty_state_shares": {"Si": 0.0, "O": 0.03, "Hf": 0.0, "Ca": 0.0, "Ce": 0.97}, "threshold_shift_V": -1.654, "largest_force_left_eV_per_angstrom": 0.06, "dopants": {"Ca": {"effective_coordination_number": 5.09, "oxygen_bond_angstrom": 2.355, "share_of_its_oxygens_on_Si": 0.41, "share_of_its_oxygens_on_Hf": 0.52}, "Ce": {"effective_coordination_number": 5.07, "oxygen_bond_angstrom": 2.246, "share_of_its_oxygens_on_Si": 0.41, "share_of_its_oxygens_on_Hf": 0.55}}, "Si_O_Si_bridges": 40, "oxygens_on_one_Si": 16, "O_O_bonds": 0}, "structure_from_the_learned_potentials": {"cell_angstrom": [10.5, 10.5, 30.0], "elements": "Si O Si O O Si Si O Si O O O O Si O Si O O O O Si O Si O O Si Si Si O O O O Si O O Si O O O Si O O O Si O Si O O O O O O O Si Si O O O O O O O Si Si Si O Si O O Si O O Hf Hf Hf Hf Hf O O O Hf Hf O Hf Hf O O O O O O Hf O O O O O O Hf Hf O Hf O O O O O O Hf O O O Hf O Hf O Hf Hf O O O O O Hf O Hf O O O O O Hf Hf O Hf Hf O O O O O O O O Ca Ca Ce O O O Ca O O O Ce Ce O Ce O O Ce O O O O O O Ca O Ca O O Ca Ce", "tags": "111100101001000000000101111000010101001010100010101100110001111111110011222122222111221121121212111112121112121222121121221212121221122121112122111111111111111111111111111111", "positions_angstrom": [[7.436, 4.858, 8.928], [7.928, 0.495, 10.213], [4.114, 6.58, 12.314], [0.48, 2.908, 12.958], [0.617, 8.298, 5.601], [5.634, 7.336, 8.282], [6.144, 4.38, 11.605], [6.863, 6.361, 8.731], [10.456, 2.052, 11.728], [8.092, 10.269, 7.678], [0.619, 5.64, 5.737], [5.09, 8.059, 9.611], [3.835, 1.949, 5.111], [0.667, 4.243, 6.567], [4.625, 6.351, 7.456], [8.202, 0.136, 6.083], [4.425, 3.103, 7.352], [7.179, 9.641, 5.271], [0.771, 4.534, 8.166], [8.822, 2.155, 8.312], [4.677, 1.736, 8.191], [3.115, 5.64, 13.151], [8.435, 2.931, 6.945], [2.691, 8.833, 8.998], [6.113, 4.224, 16.627], [2.613, 0.716, 14.677], [4.23, 8.646, 14.542], [1.352, 7.004, 6.197], [7.817, 1.752, 5.96], [5.42, 7.312, 5.11], [9.778, 3.491, 6.245], [0.596, 0.507, 11.318], [3.579, 0.453, 5.754], [8.951, 1.576, 12.276], [2.006, 3.444, 6.134], [3.714, 8.589, 10.281], [9.753, 10.49, 5.603], [1.272, 7.04, 7.831], [3.187, 7.331, 11.185], [5.799, 8.831, 5.676], [3.669, 9.988, 10.998], [2.869, 7.014, 5.649], [5.599, 9.162, 15.238], [7.788, 0.97, 8.726], [6.238, 1.427, 8.515], [0.658, 9.84, 6.099], [7.548, 4.646, 12.36], [2.009, 0.063, 5.544], [8.983, 4.866, 9.41], [0.725, 9.852, 7.708], [6.743, 10.457, 12.591], [3.289, 9.847, 13.994], [3.978, 0.544, 7.332], [3.627, 3.347, 5.957], [0.118, 9.385, 11.504], [4.759, 7.758, 13.26], [5.976, 8.555, 7.269], [4.214, 4.76, 5.358], [7.401, 4.099, 7.468], [0.305, 8.697, 9.994], [9.029, 9.427, 11.872], [3.925, 1.874, 9.593], [8.222, 5.267, 13.69], [0.029, 4.421, 9.654], [8.074, 0.265, 11.794], [0.836, 8.491, 12.604], [1.161, 8.485, 8.638], [8.836, 4.052, 14.58], [4.566, 9.791, 5.193], [4.319, 6.324, 5.853], [6.533, 4.09, 10.033], [0.691, 5.398, 10.74], [6.946, 4.392, 23.359], [9.534, 2.639, 24.457], [4.283, 9.642, 24.45], [2.674, 2.811, 20.644], [9.536, 9.639, 24.455], [8.387, 0.893, 24.883], [5.537, 6.14, 22.874], [2.816, 6.141, 23.07], [1.7, 4.392, 23.361], [8.452, 6.08, 20.705], [1.78, 0.969, 21.282], [9.114, 2.7, 20.891], [9.533, 6.138, 24.457], [5.578, 4.395, 24.834], [7.576, 6.251, 19.016], [1.85, 4.428, 21.325], [0.327, 7.894, 24.823], [3.047, 4.808, 16.173], [8.691, 4.114, 17.521], [1.7, 7.892, 23.354], [4.702, 8.698, 20.254], [8.386, 4.392, 24.885], [9.966, 7.468, 20.398], [0.326, 4.388, 24.831], [7.681, 2.423, 19.536], [0.713, 5.807, 17.992], [3.031, 9.926, 20.689], [2.027, 6.425, 16.44], [8.49, 9.685, 19.402], [6.949, 7.887, 23.355], [3.42, 1.904, 13.992], [2.813, 2.644, 23.073], [0.863, 6.7, 14.89], [6.694, 0.78, 21.257], [3.094, 6.686, 18.811], [0.288, 2.634, 22.875], [5.788, 2.539, 20.529], [8.068, 6.138, 23.063], [7.302, 7.88, 21.257], [5.534, 2.65, 22.874], [6.95, 0.892, 23.355], [2.813, 9.643, 23.062], [9.887, 9.588, 20.875], [5.576, 0.894, 24.822], [7.133, 2.772, 17.598], [6.547, 9.515, 20.329], [8.387, 7.885, 24.883], [2.171, 3.033, 18.717], [8.062, 2.644, 23.069], [3.136, 7.896, 24.88], [9.338, 0.841, 21.461], [4.284, 2.644, 24.46], [4.182, 1.269, 20.746], [1.697, 0.892, 23.356], [2.192, 7.986, 21.146], [3.136, 0.89, 24.881], [4.36, 4.015, 20.472], [0.285, 9.643, 22.87], [5.577, 7.892, 24.826], [1.233, 7.476, 19.242], [0.059, 3.905, 18.296], [3.136, 4.395, 24.89], [4.285, 6.142, 24.459], [8.199, 9.924, 17.375], [5.536, 9.638, 22.867], [1.466, 8.256, 17.406], [5.394, 2.51, 18.547], [7.316, 4.276, 21.288], [0.292, 6.137, 22.876], [10.153, 10.383, 17.046], [0.327, 0.887, 24.829], [8.059, 9.639, 23.073], [2.199, 0.679, 9.584], [4.149, 3.939, 14.407], [4.384, 8.567, 17.798], [7.199, 6.219, 14.566], [9.275, 6.392, 13.135], [5.434, 6.858, 17.444], [4.701, 1.122, 12.16], [0.937, 9.62, 19.674], [9.743, 4.572, 20.151], [0.367, 2.655, 16.598], [9.802, 2.072, 14.888], [0.884, 6.198, 12.754], [3.189, 10.182, 18.732], [7.485, 8.599, 14.154], [0.133, 2.855, 10.289], [8.837, 9.937, 14.622], [7.363, 6.027, 16.931], [6.272, 9.702, 18.29], [8.12, 8.17, 16.414], [3.419, 7.795, 15.646], [7.795, 1.242, 16.545], [5.332, 5.807, 11.62], [10.344, 2.162, 19.349], [3.903, 6.269, 20.99], [0.99, 0.634, 14.419], [4.16, 4.398, 18.04], [5.314, 3.27, 12.373], [2.731, 0.545, 16.286], [0.444, 9.032, 15.263], [1.344, 0.836, 17.942]]}, "structure_after_r2SCAN": {"cell_angstrom": [10.5, 10.5, 30.0], "elements": "Si O Si O O Si Si O Si O O O O Si O Si O O O O Si O Si O O Si Si Si O O O O Si O O Si O O O Si O O O Si O Si O O O O O O O Si Si O O O O O O O Si Si Si O Si O O Si O O Hf Hf Hf Hf Hf O O O Hf Hf O Hf Hf O O O O O O Hf O O O O O O Hf Hf O Hf O O O O O O Hf O O O Hf O Hf O Hf Hf O O O O O Hf O Hf O O O O O Hf Hf O Hf Hf O O O O O O O O Ca Ca Ce O O O Ca O O O Ce Ce O Ce O O Ce O O O O O O Ca O Ca O O Ca Ce", "tags": "111100101001000000000101111000010101001010100010101100110001111111110011222122222111221121121212111112121112121222121121221212121221122121112122111111111111111111111111111111", "positions_angstrom": [[7.482, 4.875, 8.908], [7.915, 0.496, 10.211], [4.35, 6.563, 12.3], [0.634, 2.798, 12.89], [0.617, 8.298, 5.601], [5.634, 7.336, 8.282], [6.342, 4.379, 11.565], [6.863, 6.361, 8.731], [10.496, 2.03, 11.666], [8.092, 10.269, 7.678], [0.619, 5.64, 5.737], [5.1, 8.069, 9.603], [3.835, 1.949, 5.111], [0.667, 4.243, 6.567], [4.625, 6.351, 7.456], [8.202, 0.136, 6.083], [4.425, 3.103, 7.352], [7.179, 9.641, 5.271], [0.771, 4.534, 8.166], [8.822, 2.155, 8.312], [4.677, 1.736, 8.191], [3.388, 5.589, 13.128], [8.435, 2.931, 6.945], [2.674, 8.797, 9.049], [6.547, 4.18, 16.37], [2.874, 0.69, 14.599], [4.517, 8.642, 14.491], [1.352, 7.004, 6.197], [7.817, 1.752, 5.96], [5.42, 7.312, 5.11], [9.778, 3.491, 6.245], [0.598, 0.483, 11.216], [3.579, 0.453, 5.754], [9.006, 1.581, 12.235], [2.006, 3.444, 6.134], [3.739, 8.582, 10.304], [9.753, 10.49, 5.603], [1.272, 7.04, 7.831], [3.31, 7.318, 11.256], [5.799, 8.831, 5.676], [3.705, 9.999, 10.976], [2.869, 7.014, 5.649], [5.883, 9.128, 15.215], [7.788, 0.97, 8.726], [6.238, 1.427, 8.515], [0.658, 9.84, 6.099], [7.792, 4.626, 12.236], [2.009, 0.063, 5.544], [9.029, 4.932, 9.379], [0.725, 9.852, 7.708], [6.804, 10.459, 12.594], [3.558, 9.814, 13.938], [3.978, 0.544, 7.332], [3.627, 3.347, 5.957], [0.141, 9.372, 11.455], [5.026, 7.747, 13.21], [5.976, 8.555, 7.269], [4.214, 4.76, 5.358], [7.401, 4.099, 7.468], [0.263, 8.643, 9.965], [9.052, 9.413, 11.817], [3.943, 1.878, 9.598], [8.504, 5.28, 13.532], [0.057, 4.44, 9.65], [8.121, 0.275, 11.784], [0.933, 8.533, 12.539], [1.152, 8.473, 8.636], [9.154, 4.149, 14.477], [4.566, 9.791, 5.193], [4.319, 6.324, 5.853], [6.626, 4.041, 9.991], [0.81, 5.388, 10.692], [7.504, 4.337, 23.148], [10.091, 2.584, 24.247], [4.841, 9.586, 24.24], [3.204, 2.759, 20.463], [10.094, 9.584, 24.244], [8.944, 0.838, 24.672], [6.095, 6.085, 22.664], [3.373, 6.086, 22.86], [2.257, 4.337, 23.151], [8.958, 5.963, 20.512], [2.353, 0.925, 21.047], [9.539, 2.582, 20.677], [10.09, 6.083, 24.246], [6.135, 4.34, 24.623], [8.101, 6.126, 18.823], [2.419, 4.401, 21.104], [0.885, 7.839, 24.613], [3.351, 4.768, 16.078], [9.152, 3.999, 17.318], [2.258, 7.838, 23.143], [5.206, 8.578, 20.09], [8.943, 4.337, 24.675], [10.449, 7.324, 20.219], [0.884, 4.332, 24.621], [8.128, 2.343, 19.278], [1.092, 5.762, 17.885], [3.551, 9.835, 20.539], [2.356, 6.4, 16.35], [8.898, 9.638, 19.209], [7.506, 7.832, 23.145], [3.627, 1.884, 13.861], [3.37, 2.589, 22.863], [1.163, 6.661, 14.767], [7.291, 0.771, 21.066], [3.472, 6.724, 18.442], [0.846, 2.579, 22.665], [6.287, 2.482, 20.308], [8.625, 6.083, 22.853], [7.922, 7.912, 21.044], [6.092, 2.595, 22.664], [7.508, 0.837, 23.145], [3.37, 9.588, 22.852], [10.159, 9.434, 20.798], [6.134, 0.838, 24.612], [7.53, 2.732, 17.373], [6.988, 9.504, 20.178], [8.944, 7.83, 24.672], [2.591, 2.974, 18.575], [8.62, 2.589, 22.858], [3.694, 7.841, 24.67], [9.91, 0.77, 21.287], [4.841, 2.588, 24.25], [4.757, 1.129, 20.473], [2.255, 0.837, 23.146], [2.695, 7.92, 20.934], [3.694, 0.835, 24.671], [4.884, 3.969, 20.27], [0.843, 9.588, 22.659], [6.135, 7.837, 24.616], [1.619, 7.538, 19.062], [0.548, 3.834, 18.14], [3.694, 4.34, 24.68], [4.843, 6.088, 24.249], [8.556, 9.907, 17.216], [6.093, 9.583, 22.657], [1.54, 8.233, 17.192], [5.814, 2.505, 18.334], [7.819, 4.178, 21.074], [0.85, 6.082, 22.666], [10.452, 10.478, 16.817], [0.884, 0.832, 24.619], [8.617, 9.584, 22.863], [2.249, 0.649, 9.574], [4.451, 3.87, 14.362], [4.908, 8.444, 17.644], [7.475, 6.255, 14.384], [9.536, 6.408, 12.947], [5.96, 6.707, 17.312], [4.818, 1.171, 12.022], [1.2, 9.565, 19.591], [10.237, 4.435, 19.993], [0.827, 2.634, 16.418], [10.115, 2.029, 14.878], [1.159, 6.23, 12.674], [3.48, 9.86, 18.572], [7.734, 8.588, 14.037], [0.119, 2.872, 10.257], [9.081, 9.969, 14.439], [7.885, 5.92, 16.719], [6.667, 9.742, 18.148], [8.522, 8.163, 16.224], [3.738, 7.768, 15.598], [8.113, 1.195, 16.311], [5.555, 5.823, 11.555], [10.76, 2.046, 19.114], [4.326, 6.174, 20.779], [1.263, 0.574, 14.342], [4.624, 4.407, 17.845], [5.53, 3.279, 12.355], [3.069, 0.58, 16.202], [0.645, 8.971, 15.131], [1.688, 0.701, 17.878]]}, "run_times": ["melt and quench of 2 cells with the learned potential PET-MAD, 64 runs (174 atoms): 2,897 to 6,172 s each on 4 vCPUs (AMD EPYC, Intel Xeon).", "r²SCAN relaxation, 128 runs (174 atoms): 492 to 6,508 s each on 16 vCPUs (AMD EPYC, Intel Xeon).", "HSE06 single point, 3 runs (174 atoms): 1,021 to 1,399 s each on 16 vCPUs (Intel Xeon)."]}